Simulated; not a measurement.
{"formula": "Pd5Pt5Cu2", "space_group": "C2/m", "property": "optical response and colour of a metal", "method": {"name": "r²SCAN", "program": "dft", "known_error": "In our tests on 21 metals, its reflectance near 633 nm missed the measured one by 4 percentage points in the median, but by 19 to 28 in copper, TiN and AuAl₂, and in an earlier test by 38 in VN."}, "notes": ["The spectrum is that of independent particles, without local fields or spin–orbit coupling. The free electrons' damping isn't calculated, but taken as 0.1 eV. The transitions between bands are smeared by 0.1 eV, and their lifetimes, which would smooth peaks and dips, are left out.", "A reflectance is a flat surface's at normal incidence, and the colour is that of its mirror reflection in daylight. They and ε are means over polarisations. The film is free-standing and has that mean ε, and the sunlight is AM1.5G. The sphere is far smaller than the wavelength, and a value for a range is a mean over photon energy.", "The lowest plasmon is taken as the first energy at which ε₁ rises through zero with an ε₂ under 2, or under 5 if that zero is sharp."], "values": {"unscreened_plasma_energy_of_free_electrons_eV": 4.68, "least_unscreened_plasma_energy_over_polarisations_eV": 4.08, "polarisation_of_plasmon_and_onset": "in the direction in which the crystal conducts best", "lowest_plasmon_eV": null, "interband_onset_eV": null, "reflectance_percent": {"450 nm": 66, "550 nm": 71, "633 nm": 74, "650 nm": 75}, "permittivity_at_633_nm": {"ε1": -19, "ε2": 21}, "interband_ε2": {"0.5 eV": 155, "0.75 eV": 90, "1 eV": 63, "1.25 eV": 42, "1.5 eV": 31, "2 eV": 20, "3 eV": 12, "5 eV": 4.5}, "plasmonic_quality_−ε1/ε2_at_633_nm": 0.89, "colour_CIELAB": {"L*": 88, "a*": 0, "b*": 5, "C*": 5}, "sunlight_absorbed_by_an_opaque_piece_percent": 24, "daylight_through_a_10_nm_film_percent": 20, "width_of_hyperbolic_range_eV": 0.0, "absorption_of_a_small_sphere_in_water_um2_per_um3": {"400 to 700 nm": 14, "700 to 1350 nm": 2.5}, "mean_interband_ε2_from_800_to_2500_nm": 69}, "structure": {"cell": {"a": 11.601, "b": 3.878, "c": 8.645, "beta": 116.18}, "sites": [["Pd", "2a", 0, 0, 0], ["Pd", "4i", 0.1637, 0, 0.4986], ["Pd", "4i", 0.2558, 0, 0.2525], ["Pt", "2d", 0, 0.5, 0.5], ["Pt", "4i", 0.3318, 0, 0.9985], ["Pt", "4i", 0.4217, 0, 0.7502], ["Cu", "4i", 0.0837, 0, 0.7514]], "relaxed_in": "r²SCAN", "starting_structure": "a calculated one from the Alexandria database"}, "ground_state": {"method": "r²SCAN", "program": "dft", "energy_above_hull_meV_per_atom": 16, "magnetic_order": "none"}, "notes_on_the_results": {"notes": ["The free electrons' plasma energy is 4.68 eV (5.0 along b, 4.9 at 26° from a and 4.1 at 52° from c). The plasmon is given for light polarised in the direction in which the crystal conducts best. That polarisation's ε₁ first rises through zero at 7.45 eV, but with an ε₂ of 3.0 that is too damped to count as a plasmon. With such a loss a zero counts only if its width is under a fifth of its energy, and this one's width is 7.15 eV. That polarisation has no plasmon up to 24 eV.", "For light polarised in the direction in which the crystal conducts best, the ε₂ of the transitions between bands is already over 1 at 0.3 eV, the lowest energy that is looked at, so no onset is given.", "At 633 nm, depending on the polarisation, the reflectance runs from 72 to 76%, a contrast of 3 points by the unrounded values.", "The absorption of a small sphere of it in water has no strong, clear peak between 0.5 and 5 eV, but rises to 113 μm² per μm³ by 5 eV. The sphere's plasmon needs ε₁ near −3.5 and a small ε₂.", "From 7.42 eV to 7.52 eV, ε₁ is negative for one polarisation and positive for another. But to count as hyperbolic it has to be larger in size than ε₂ in both, and no such range is 0.05 eV wide. Within that stretch it comes nearest at 7.46 eV, where ε is −0.05 + 2.9i at 16° from c and 0.05 + 2.7i at 42° from a."]}, "run_times": {"this_property": ["r²SCAN single point with independent-particle optics (12 atoms, 400 k-points, 216 bands, k·p interpolation between the k-points): 69 s on 16 vCPUs (AMD EPYC)."]}}